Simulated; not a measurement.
{"formula": "Hf3Ni4Bi4", "space_group": "I-42m", "property": "point defect", "of": {"defect": "Te on Bi's site", "site": ["Bi", "4c", 0, 0.5, 0]}, "method": {"name": "HSE06 supercell at one k-point, with the atoms held where r²SCAN left them after a search in PBEsol, and corrected for its size", "program": "VASP 6.6.1, with our DFT code for the band gap and the permittivities, and pydefect 0.10.1 for the correction"}, "notes": ["Charges from +1 to −1 were calculated, in a supercell of 55 atoms whose images lie 11.5 Å apart. There, at one mean-value k-point, away from Γ, VASP relaxed eleven defect structures with PBEsol, and then, with r²SCAN, the best at each charge that the defect held. A relaxation stops, often at its first step in the second functional, once it is predicted to gain under 4 meV more in the first or 8 meV in the second, and that gain is counted. One that runs out of steps may have up to 50 meV left. The size correction (after Kumagai and Oba) uses a static permittivity of 24 to 25 by axis. Of two sites it is on the one that is lowest at a charge of +1, by 0.01 eV in PBEsol. Its other charges were started only there, and on another site its levels may differ.", "Only the nearest neighbours are listed, so longer bonds may be left out.", "A shallow level's depth isn't the hybrid's own, since the model takes its mass and permittivity from the study in r²SCAN.", "The remaining notes are on the crystal's structure and ground state.", "Without spin–orbit coupling, the gap in r²SCAN of a compound of Pb, Bi or Po can be far wider than the real one, as it is in PbTe and Bi₂Te₃."], "caution": "Some of these results are doubtful; see the notes after them.", "structure": {"cell": {"a": 6.18, "c": 12.161}, "sites": [["Hf", "2a", 0, 0, 0], ["Hf", "4d", 0, 0.5, 0.25], ["Ni", "8i", 0.2339, 0.2339, 0.1305], ["Bi", "4c", 0, 0.5, 0], ["Bi", "4e", 0, 0, 0.2686]], "relaxed_in": "r²SCAN", "starting_structure": "a calculated one from the Open Quantum Materials Database"}, "values": {"host_band_gap_eV": 0.56, "stable_charges": [1, 0], "further_charges_may_be_stable": true, "transition_levels": [{"charges": "+1/0", "above_valence_band_eV": 0.56, "below_conduction_band_eV": 0.0, "kind": "shallow donor"}]}, "ground_state": {"method": "r²SCAN", "program": "our DFT code", "energy_above_hull_meV_per_atom": 0, "magnetic_order": "none"}, "notes_on_the_results": {"notes": ["VASP then ran HSE06 on two of the defect's structures and on the perfect cell, with the atoms held. Those are the states that were stable in r²SCAN or might become so, and the hybrid hasn't tested any other charge. The valence-band top is the perfect cell's highest level, moved by r²SCAN's step from its k-point to the true top, and the gap of 0.6 eV is HSE06's by our DFT code. These values leave out spin–orbit coupling, which hardly changes the ground state's gap.", "As the Fermi level rises through the gap, the defect's charge goes from +1 to 0. (+1/0) is shallow: no deeper state of its electron was found, and a hydrogen-like model with a calculated band mass of 0.35 free-electron masses binds it by under 0.01 eV. No negative state was found to be stable in the gap.", "Counting from the valence-band top, the study from r²SCAN's energies, in the same gap, has (+1/0) shallow, under 0.01 eV from the conduction-band bottom by a hydrogen-like model.", "At a charge of +1, it has 4 Ni at 2.63 Å and 4 Hf at 3.04 to 3.11 Å, where Bi had 4 Ni at 2.70 Å and 4 Hf at 3.04 to 3.09 Å.", "In HSE06 some of the charge is in a band at a charge of 0, so that state is left out.", "This method can miss carriers that trap themselves on low-spin Co in its oxides, so it may miss one on Ni here, and a shallow level may in truth be deep. At a charge of −1 the extra electrons spread widely from each of the search's usual starting structures that settled in PBEsol, whose conduction band lies too low. So four distorted starting structures were relaxed again at a k-point where that band lies 0.36 eV higher. None gave a settled structure with those electrons localised in the gap. A DX centre isn't ruled out.", "These further numbers aren't settled. A state at a charge of 0 isn't counted, since some of the charge is in a band. If it is counted, then by HSE06's own states, at +1 and 0, (+1/0) lies 0.23 eV inside the conduction band. The energy of so spread an electron depends on the cell. At its one k-point, the perfect crystal's lowest empty level lies 0.46 eV above the conduction-band bottom, and the electron gains up to 0.11 eV by exchange with itself."], "on_the_method": {"known_error": "Twenty donors' levels were 0.13 eV from measured ones on average, but the eight deeper than 0.1 eV were 0.3 off and the worst 1.2."}}, "run_times": {"this_property": ["Our DFT code, r²SCAN single point (11 atoms, 36 k-points): 15 s on 4 vCPUs (Intel Xeon).", "Our DFT code, HSE06 single point with band energies (11 atoms, 75 k-points, bands at 8 k-points): 2.6 min on 16 vCPUs (AMD EPYC).", "Our DFT code, r²SCAN single point with band energies (11 atoms, 75 k-points, bands at 4 k-points): 20 s on 4 vCPUs (Intel Xeon).", "Our DFT code, r²SCAN DFPT Γ-point phonons, permittivity and Born charges with their ground state (11 atoms, 5×5×5 k-mesh, 7×7×7 k-mesh for the density and further k-points of its own for the field's response): 3.6 min on 16 vCPUs (Intel Xeon).", "pydefect, finite-size charge corrections, 11 runs: 2 to 3 s each on 4 vCPUs (AMD EPYC), summing to 23 s.", "Its runs, timed or not, include those on the perfect crystal, and the semilocal search for the defect's structures."]}}